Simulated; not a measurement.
{"material": "amorphous SiO₂/largely crystalline HfO₂ with an oxide layer of 75% Rb and 25% Ti", "family": "dipole layers between amorphous silica and largely crystalline hafnia", "design": {"dopant": "Ti", "codopant": "Rb", "share": 75}, "added_cations_1e14_per_cm2": {"Rb": 5.44, "Ti": 1.81}, "method": "Learned potentials made this structure. NEP89 quenched the two films, and PET-MAD relaxed them, and then, with every mass set to 25 u, melted the middle of the stack at 5000 K, held it at 3200 K for 4.5 ps, cooled it to 1400 K in 9 ps and then to 100 K, and relaxed it. r²SCAN at 500 eV (PAW, Γ point, dipole correction) then relaxed it for up to 12 steps, towards 0.12 eV/Å. Atoms tagged 0 stayed where the potentials put them, and those tagged 2 moved as one body. The undoped stacks' and crystalline oxides' values were calculated beforehand in the DFT code, with the same PAW files. A threshold shift is the vacuum step of a blank, which is the same stack with a layer of HfO₂, less this stack's.", "check_against_measurements": "This method missed its check: for six elements, differences between mean shifts were 0.32 V off, where 0.25 was allowed and predicting no change gives 0.44. That supports a large change's direction, and not its size. The other quantities are unchecked. No measured shift was compared for Rb. Measured with Ti alone, in other stacks: about +0.25 V for 1 nm of its oxide (Maeng et al., Applied Physics Letters 96, 082905, 2010).", "limits": "There is no silicon channel, gate metal or fixed charge, and the layer was put at the interface by hand. The potentials have no explicit long-range electrostatics. PET-MAD's energies favour large dipoles more than r²SCAN's do, so it probably exaggerates differences between layers. The slab's free faces can set its gap. The melt's height is fixed by an assumed volume for each oxide, which the added thickness mostly repeats.", "note": "This is one small glass. Its step scatters from glass to glass by 0.6 to 1.2 V, depending on the layer, so only the mean of many is a prediction. A state's shares are as the DFT code divides it among the atoms, and another division would give other shares.", "zero_of_the_shifts": "The blank only adds HfO₂ to HfO₂, which should shift nothing, yet its vacuum step lies 0.26 ± 0.05 V from that of the stack with no layer, for an unknown cause. So the zero of these shifts is unsure by about that much, and those from the blank were mostly more negative than the measured ones.", "threshold_shift_of_all_cells_V": {"mean": -1.564, "standard_error": 0.106, "cells": 126, "mean_from_the_stack_with_no_layer": -1.302}, "r2SCAN": {"vacuum_step_hafnia_less_silica_eV": -0.311, "slab_gap_eV": 2.938, "highest_filled_state_shares": {"Si": 0.03, "O": 0.96, "Hf": 0.0, "Rb": 0.01, "Ti": 0.0}, "lowest_empty_state_shares": {"Si": 0.01, "O": 0.19, "Hf": 0.02, "Rb": 0.01, "Ti": 0.77}, "threshold_shift_V": -1.771, "largest_force_left_eV_per_angstrom": 0.069, "dopants": {"Rb": {"effective_coordination_number": 6.3, "oxygen_bond_angstrom": 3.031, "share_of_its_oxygens_on_Si": 0.61, "share_of_its_oxygens_on_Hf": 0.35}, "Ti": {"effective_coordination_number": 4.24, "oxygen_bond_angstrom": 1.841, "share_of_its_oxygens_on_Si": 0.12, "share_of_its_oxygens_on_Hf": 0.75}}, "Si_O_Si_bridges": 46, "oxygens_on_one_Si": 4, "O_O_bonds": 0}, "structure_from_the_learned_potentials": {"cell_angstrom": [10.5, 10.5, 29.0], "elements": "Si Si Si O O Si O Si O O O O O Si O Si O Si O O O Si O O Si O O O O O Si Si Si O Si Si O Si O O O O Si O Si O O O O O Si Si O O O Si Si O O O Si O O Si O O O O O O O O Hf O O O Hf O O O O O O O O O O O Hf Hf O O O O Hf O Hf Hf Hf Hf Hf O O O O Hf O Hf O Hf Hf O O O O Hf O O Hf O Hf Hf Hf O O Hf Hf O Hf Hf O O O O Hf O O O O O O O O O Rb Rb Rb Rb O Rb O O Rb O O Ti O O Ti", "tags": "100000100111101010100010000011111100110000011010001111111110111101101000122212212212222111111221112121211212122211211122211221112212212111221221111111111111111", "positions_angstrom": [[4.519, 6.107, 11.733], [4.351, 6.326, 8.684], [2.448, 8.462, 7.836], [2.838, 4.144, 5.996], [7.627, 9.33, 5.138], [5.653, 1.527, 7.585], [5.334, 0.544, 8.842], [7.677, 0.293, 5.832], [6.146, 0.677, 6.266], [10.08, 7.087, 10.25], [8.513, 7.022, 12.288], [3.988, 6.238, 10.229], [3.872, 7.291, 12.604], [7.079, 5.138, 5.938], [9.686, 9.373, 11.57], [1.261, 4.443, 6.245], [1.818, 2.769, 9.501], [0.442, 7.311, 6.186], [4.411, 9.142, 10.672], [1.574, 8.473, 6.452], [0.241, 3.421, 5.444], [9.214, 2.897, 5.761], [6.433, 2.84, 15.388], [8.537, 1.519, 5.102], [8.112, 7.9, 5.768], [5.745, 7.101, 8.526], [7.882, 7.853, 7.389], [10.353, 6.924, 7.637], [9.881, 3.683, 10.018], [0.793, 0.67, 10.698], [0.043, 7.873, 8.95], [9.929, 10.419, 10.244], [7.573, 6.02, 11.388], [1.416, 5.144, 10.582], [7.291, 6.694, 8.378], [4.309, 4.074, 6.674], [5.366, 9.506, 13.153], [9.847, 7.738, 11.704], [3.362, 9.729, 8.184], [4.557, 2.524, 6.986], [8.149, 4.062, 5.376], [8.451, 0.153, 7.25], [8.473, 1.536, 8.118], [9.904, 9.358, 9.009], [4.112, 10.24, 9.542], [7.405, 5.312, 7.53], [1.588, 8.228, 9.17], [3.285, 7.091, 7.75], [7.002, 2.208, 8.188], [9.685, 7.836, 5.334], [4.069, 9.019, 12.376], [9.234, 3.553, 11.554], [7.784, 6.488, 9.861], [4.281, 4.527, 12.145], [10.165, 4.558, 12.475], [2.046, 1.708, 10.676], [3.101, 3.71, 12.9], [8.907, 1.042, 9.637], [2.27, 2.56, 12.06], [4.376, 4.826, 8.109], [0.943, 5.458, 12.124], [6.105, 6.302, 11.916], [2.045, 4.943, 13.224], [0.854, 4.061, 9.443], [0.984, 4.418, 7.865], [3.387, 0.937, 10.352], [2.662, 9.605, 12.822], [9.368, 2.627, 7.358], [0.611, 7.044, 12.514], [7.318, 6.586, 5.204], [1.026, 5.926, 5.608], [5.529, 4.662, 5.748], [1.308, 9.895, 19.758], [3.78, 6.396, 22.076], [6.267, 1.15, 23.835], [3.78, 9.895, 22.078], [6.502, 2.875, 19.738], [6.31, 6.396, 21.878], [1.062, 6.392, 21.899], [5.162, 4.651, 20.174], [6.266, 4.647, 23.832], [3.468, 1.142, 23.896], [5.158, 1.147, 20.167], [8.707, 8.144, 23.898], [1.022, 4.642, 23.855], [6.267, 8.152, 23.828], [9.037, 2.889, 22.084], [8.951, 4.432, 16.329], [6.56, 9.903, 19.73], [3.866, 8.145, 18.705], [5.164, 8.143, 20.255], [7.676, 4.623, 19.867], [5.198, 6.489, 18.245], [6.309, 9.903, 21.874], [2.319, 6.393, 23.479], [9.069, 1.371, 16.298], [1.303, 6.382, 19.761], [9.167, 4.733, 18.47], [10.154, 1.141, 22.379], [9.205, 1.034, 18.442], [7.56, 9.894, 23.463], [10.399, 8.13, 20.246], [1.064, 9.894, 21.898], [4.047, 1.316, 16.418], [10.396, 4.692, 20.199], [2.319, 2.891, 23.478], [10.431, 6.426, 18.232], [10.152, 4.64, 22.381], [7.94, 6.494, 18.144], [7.56, 6.394, 23.466], [2.319, 9.893, 23.479], [9.036, 9.892, 22.082], [7.679, 8.145, 20.073], [2.408, 1.126, 19.952], [6.312, 2.892, 21.876], [1.293, 2.9, 19.752], [7.834, 2.858, 18.063], [7.953, 9.79, 18.142], [7.56, 2.89, 23.465], [3.467, 8.143, 23.895], [4.898, 4.645, 22.359], [3.886, 4.688, 18.488], [6.553, 6.392, 19.734], [1.064, 2.887, 21.896], [3.782, 2.894, 22.08], [9.13, 8.139, 18.67], [3.855, 1.112, 18.467], [2.669, 2.922, 18.218], [4.897, 8.147, 22.357], [4.899, 1.145, 22.359], [2.696, 6.48, 18.167], [1.023, 8.144, 23.856], [8.706, 4.64, 23.896], [2.416, 4.674, 19.969], [10.153, 8.143, 22.381], [5.194, 2.9, 18.207], [10.403, 1.094, 20.179], [10.436, 9.816, 18.244], [1.023, 1.145, 23.856], [8.709, 1.14, 23.897], [7.693, 1.148, 19.86], [9.037, 6.393, 22.086], [3.466, 4.645, 23.894], [5.19, 9.816, 18.255], [6.527, 6.02, 15.548], [6.369, 1.412, 11.867], [0.532, 0.677, 13.643], [6.288, 10.19, 15.599], [7.832, 4.434, 11.503], [2.235, 7.776, 14.851], [9.073, 2.141, 12.2], [2.426, 8.134, 20.116], [1.206, 3.912, 15.93], [2.707, 9.798, 18.195], [4.099, 4.536, 16.42], [8.082, 2.862, 16.25], [10.368, 2.919, 18.31], [3.648, 2.995, 14.211], [4.624, 2.904, 15.833]]}, "structure_after_r2SCAN": {"cell_angstrom": [10.5, 10.5, 29.0], "elements": "Si Si Si O O Si O Si O O O O O Si O Si O Si O O O Si O O Si O O O O O Si Si Si O Si Si O Si O O O O Si O Si O O O O O Si Si O O O Si Si O O O Si O O Si O O O O O O O O Hf O O O Hf O O O O O O O O O O O Hf Hf O O O O Hf O Hf Hf Hf Hf Hf O O O O Hf O Hf O Hf Hf O O O O Hf O O Hf O Hf Hf Hf O O Hf Hf O Hf Hf O O O O Hf O O O O O O O O O Rb Rb Rb Rb O Rb O O Rb O O Ti O O Ti", "tags": "100000100111101010100010000011111100110000011010001111111110111101101000122212212212222111111221112121211212122211211122211221112212212111221221111111111111111", "positions_angstrom": [[4.431, 6.149, 11.693], [4.351, 6.326, 8.684], [2.448, 8.462, 7.836], [2.838, 4.144, 5.996], [7.627, 9.33, 5.138], [5.653, 1.527, 7.585], [5.324, 0.552, 8.843], [7.677, 0.293, 5.832], [6.146, 0.677, 6.266], [10.002, 7.145, 10.226], [8.414, 7.06, 12.27], [3.901, 6.323, 10.197], [3.782, 7.307, 12.589], [7.079, 5.138, 5.938], [9.557, 9.408, 11.546], [1.261, 4.443, 6.245], [1.646, 2.741, 9.5], [0.442, 7.311, 6.186], [4.403, 9.224, 10.719], [1.574, 8.473, 6.452], [0.241, 3.421, 5.444], [9.214, 2.897, 5.761], [6.221, 3.487, 15.175], [8.537, 1.519, 5.102], [8.112, 7.9, 5.768], [5.745, 7.101, 8.526], [7.882, 7.853, 7.389], [10.353, 6.924, 7.637], [9.752, 3.762, 9.982], [0.774, 0.629, 10.756], [0.037, 7.898, 8.94], [9.906, 10.432, 10.249], [7.488, 6.031, 11.386], [1.322, 5.186, 10.524], [7.291, 6.694, 8.378], [4.309, 4.074, 6.674], [5.403, 9.372, 13.209], [9.739, 7.779, 11.682], [3.362, 9.729, 8.184], [4.557, 2.524, 6.986], [8.149, 4.062, 5.376], [8.451, 0.153, 7.25], [8.473, 1.536, 8.118], [9.935, 9.4, 8.986], [4.081, 10.274, 9.551], [7.405, 5.312, 7.53], [1.587, 8.215, 9.168], [3.285, 7.091, 7.75], [7.002, 2.208, 8.188], [9.685, 7.836, 5.334], [4.059, 9.024, 12.432], [9.148, 3.6, 11.535], [7.762, 6.444, 9.856], [4.185, 4.564, 12.013], [10.074, 4.63, 12.43], [1.978, 1.718, 10.679], [3.01, 3.801, 12.818], [8.903, 1.062, 9.63], [2.193, 2.606, 12.03], [4.376, 4.826, 8.109], [0.845, 5.532, 12.057], [6.014, 6.356, 11.863], [1.964, 5.04, 13.124], [0.749, 4.078, 9.43], [0.984, 4.418, 7.865], [3.337, 1.002, 10.287], [2.692, 9.678, 12.882], [9.368, 2.627, 7.358], [0.515, 7.107, 12.47], [7.318, 6.586, 5.204], [1.026, 5.926, 5.608], [5.529, 4.662, 5.748], [1.009, 10.509, 19.495], [3.488, 7.015, 21.798], [5.975, 1.769, 23.557], [3.488, 10.515, 21.799], [6.231, 3.518, 19.454], [6.018, 7.016, 21.6], [0.771, 7.011, 21.621], [4.877, 5.266, 19.884], [5.974, 5.267, 23.554], [3.176, 1.762, 23.618], [4.882, 1.793, 19.885], [8.415, 8.763, 23.62], [0.73, 5.262, 23.577], [5.975, 8.772, 23.55], [8.745, 3.508, 21.805], [8.789, 5.044, 16.056], [6.292, 10.518, 19.469], [3.581, 8.76, 18.457], [4.89, 8.739, 19.984], [7.402, 5.242, 19.574], [4.906, 7.103, 17.961], [6.017, 10.522, 21.596], [2.027, 7.012, 23.2], [8.868, 1.99, 16.04], [1.015, 7.007, 19.486], [8.91, 5.371, 18.178], [9.862, 1.76, 22.1], [8.92, 1.658, 18.181], [7.268, 10.514, 23.185], [10.115, 8.756, 19.966], [0.772, 10.514, 21.619], [3.885, 1.832, 16.273], [10.115, 5.327, 19.915], [2.027, 3.511, 23.2], [10.151, 7.067, 17.955], [9.86, 5.26, 22.103], [7.656, 7.115, 17.862], [7.268, 7.013, 23.187], [2.027, 10.513, 23.201], [8.744, 10.511, 21.803], [7.403, 8.759, 19.798], [2.108, 1.731, 19.73], [6.02, 3.512, 21.597], [1.022, 3.514, 19.495], [7.57, 3.478, 17.773], [7.664, 10.417, 17.872], [7.268, 3.51, 23.186], [3.175, 8.762, 23.616], [4.606, 5.265, 22.081], [3.585, 5.324, 18.197], [6.268, 7.006, 19.449], [0.772, 3.507, 21.618], [3.49, 3.514, 21.801], [8.842, 8.761, 18.398], [3.565, 1.68, 18.258], [2.415, 3.495, 17.976], [4.605, 8.766, 22.079], [4.608, 1.765, 22.08], [2.406, 7.11, 17.892], [0.731, 8.764, 23.577], [8.414, 5.26, 23.618], [2.132, 5.298, 19.676], [9.861, 8.763, 22.102], [4.948, 3.583, 17.873], [10.106, 1.703, 19.907], [10.152, 10.443, 17.963], [0.732, 1.764, 23.577], [8.418, 1.759, 23.619], [7.403, 1.783, 19.586], [8.745, 7.012, 21.808], [3.174, 5.264, 23.615], [4.911, 10.403, 18.023], [6.257, 6.785, 15.108], [6.423, 1.262, 11.744], [0.568, 0.627, 13.719], [6.055, 10.76, 15.44], [7.725, 4.446, 11.538], [2.174, 7.519, 14.909], [9.042, 2.176, 12.164], [2.146, 8.749, 19.857], [0.9, 3.757, 15.605], [2.418, 10.425, 17.954], [3.736, 5.126, 16.127], [7.885, 3.494, 15.976], [10.105, 3.528, 18.061], [3.529, 3.188, 14.162], [4.471, 3.468, 15.801]]}, "run_times": ["melt and quench of 2 cells with the learned potential PET-MAD, 64 runs (159 atoms): 2,963 to 5,869 s each on 4 vCPUs (AMD EPYC, Intel Xeon).", "r²SCAN relaxation, 126 runs (159 atoms): 98 to 1,283 s each on 16 vCPUs (AMD EPYC, Intel Xeon).", "HSE06 single point, 4 runs (159 atoms): 597 to 708 s each on 16 vCPUs (AMD EPYC)."]}